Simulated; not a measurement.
{"material": "R-3m HgIn(11-20) on Im-3m Mo(110)", "family": "joints between two conductors", "design": {"substrate": "Mo", "film": "HgIn", "fit": 1}, "method": "One abrupt interface between two stoichiometric slabs in vacuum, at 0 K, with the film strained to the substrate. Each crystal was relaxed beforehand in r²SCAN+rVV10 in VASP. The learned potential PET-MAD ranked its faces and endings, and with D3 chose the arrangement, and but for a ferromagnet set the film's thinning and inner displacements and each slab's far face, which DFT holds as they are. r²SCAN+rVV10 in our DFT code (PAW, 480 eV, dipole correction) relaxed up to 6 Å on each side of the interface, and the same atoms of each slab alone, for up to three pairs of endings. The values are those of the pair with the highest work of separation less what its two cuts cost in the potential.", "check_against_measurements": {"summary": "The works were compared with published values for 30 pairs. The 6 pairs of solid elements, whose values rest on estimated surface energies, were 0.27 J/m² off (root mean square), but the 24 of a metal on a carbide, nitride or boride, mostly measured as liquid drops and then raised by 28% (the median by which the solid metals' calculated surface energies exceed their liquids' measured surface tensions), were 1.3 J/m² too high on average, and their differences hardly beat predicting none (1.15 against 1.26 J/m²). The work functions of 41 faces, nearly all of elements, were 0.31 eV off, and 0.11 eV too low on average. Works between other compounds, and the distance, are unchecked. About a fifth of the library was added after this comparison: most of its magnets, ordered alloys and semimetals, every crystal of over 24 atoms, and those with Pr, Nd or a noble gas.", "properties": {"work of separation": {"bar": "missed, with an error in a change of 1.18 J/m², against a bar of 0.45 and 1.44 for predicting no change", "least_change_taken_as_resolved": "1.45 J/m²"}, "contact potential": {"bar": "missed, with an error in a change of 0.41 eV, against a bar of 0.30 and 0.82 for predicting no change", "least_change_taken_as_resolved": "0.45 eV"}}}, "warnings": ["Nothing tests whether the two crystals would react, or whether this interface could be grown. Other faces, endings or oxygen contents can give very different values."], "caution": "Some of these results are doubtful; see the notes after them.", "substrate": {"formula": "Mo", "space_group": "Im-3m", "lattice_lengths_A": [3.149, 3.149, 3.149], "face": "(110)", "cells_in_the_ending": 1, "outer_planes_before_relaxing": "Mo, Mo at 2.2 Å", "bare_work_function_eV": 4.7}, "film": {"formula": "HgIn", "space_group": "R-3m", "lattice_lengths_A": [3.67, 3.67, 12.975], "face": "(11-20)", "cells_in_the_ending": 1, "outer_planes_before_relaxing": "HgIn, HgIn at 1.8 Å", "bare_work_function_eV": 4.14}, "fit": "2 cells of HgIn(11-20) on 8 of Mo(110), with [2-201] along [001], in 56.1 Å² and 76 atoms; the film is strained by +4.2% and −2.1% in the plane and −0.5% along its normal", "values": {"work_of_separation_J_per_m2": 2.73, "shortest_distance_across_A": 2.86, "contact_potential_eV": -0.56}, "standard_errors": {}, "definitions": {"work_of_separation_J_per_m2": "The energy to part the interface into two relaxed slabs, with the film still strained.", "shortest_distance_across_A": "The shortest distance between an atom of the substrate and one of the film.", "contact_potential_eV": "The film's work function less the substrate's, on the bare faces that join."}, "search": ["the learned potential PET-MAD, with D3's dispersion, relaxed 32 placings, and has a work of separation of 2.83 J/m² for this one", "HgIn ends, before relaxing and in one cell of its face, in HgIn, HgIn at 1.8 Å"], "other_endings": [], "bonding": "shortest distance across 2.86 Å (In–Mo, the film's atom first); contacts within 1.17 times their covalent radii and 0.7 Å of both atoms' shortest: In–Mo 17.8 per nm² at 2.86–3.20 Å, Hg–Mo 17.8 per nm² at 2.87–3.32 Å", "structure": {"cell_A": [[-3.636, -5.142, 0.0], [5.454, -7.713, 0.0], [0.0, 0.0, 38.4]], "symbols": "Mo Mo Mo Mo Mo Mo Mo Mo Mo Mo Mo Mo Mo Mo Mo Mo Mo Mo Mo Mo Mo Mo Mo Mo Mo Mo Mo Mo Mo Mo Mo Mo Mo Mo Mo Mo Mo Mo Mo Mo Mo Mo Mo Mo Mo Mo Mo Mo Hg In Hg In Hg In Hg In Hg In Hg In Hg In Hg In Hg In Hg In Hg In Hg In Hg In Hg In", "substrate_atoms": 48, "positions_from_the_learned_potential_A": [[1.82, -9.0, 7.24], [0.91, -10.28, 9.36], [1.82, -9.0, 11.59], [0.91, -10.29, 13.81], [1.82, -9.0, 16.04], [0.9, -10.28, 18.24], [0.91, -6.42, 7.24], [-0.0, -7.71, 9.36], [0.91, -6.43, 11.59], [0.0, -7.72, 13.79], [0.91, -6.43, 16.02], [0.01, -7.75, 18.16], [-0.0, -3.85, 7.24], [-0.91, -5.14, 9.36], [0.0, -3.86, 11.59], [-0.92, -5.14, 13.8], [-0.0, -3.86, 16.04], [-0.9, -5.18, 18.23], [4.54, -9.0, 7.24], [-1.82, -2.57, 9.36], [-0.91, -1.29, 11.59], [3.63, -10.28, 13.8], [4.54, -8.99, 16.07], [3.63, -10.29, 18.2], [3.63, -6.42, 7.24], [2.73, -7.71, 9.36], [3.64, -6.43, 11.59], [2.73, -7.72, 13.81], [3.62, -6.42, 16.05], [2.71, -7.69, 18.26], [-0.91, -9.0, 7.24], [1.82, -5.14, 9.36], [2.73, -3.86, 11.59], [1.82, -5.15, 13.79], [-0.91, -9.0, 16.02], [1.79, -5.14, 18.17], [-1.82, -6.42, 7.24], [0.91, -2.57, 9.36], [-1.82, -6.43, 11.59], [0.9, -2.57, 13.81], [-1.81, -6.44, 16.03], [0.92, -2.59, 18.21], [2.73, -11.57, 7.24], [-0.0, -0.0, 9.36], [-2.73, -3.86, 11.59], [5.45, -7.71, 13.81], [-2.73, -3.86, 16.07], [5.44, -7.71, 18.16], [0.87, -11.39, 31.16], [2.7, -8.83, 31.04], [0.43, -8.18, 29.27], [2.24, -5.61, 29.25], [0.87, -11.4, 27.46], [2.69, -8.84, 27.45], [0.42, -8.19, 25.72], [2.24, -5.62, 25.72], [4.31, -6.57, 23.49], [2.49, -9.13, 23.61], [-0.88, -9.03, 20.54], [0.92, -6.46, 20.54], [4.18, -6.77, 20.63], [2.33, -9.34, 20.66], [-0.04, -4.97, 31.16], [-1.85, -7.55, 31.04], [-0.48, -1.75, 29.27], [-2.31, -4.33, 29.25], [-0.04, -4.97, 27.46], [-1.85, -7.55, 27.45], [-0.49, -1.76, 25.72], [-2.31, -4.33, 25.72], [0.69, -6.42, 23.32], [2.45, -3.82, 23.3], [-0.74, -3.63, 23.33], [-2.54, -6.2, 23.34], [-2.39, -6.07, 20.57], [-0.46, -3.55, 20.57]], "relaxed_positions_A": [[1.82, -9.0, 7.24], [0.91, -10.28, 9.36], [1.82, -9.0, 11.59], [0.91, -10.29, 13.81], [1.82, -9.0, 16.03], [0.9, -10.31, 18.23], [0.91, -6.42, 7.24], [0.0, -7.71, 9.36], [0.91, -6.43, 11.59], [-0.0, -7.72, 13.8], [0.91, -6.43, 16.01], [0.01, -7.75, 18.16], [-0.0, -3.85, 7.24], [-0.91, -5.14, 9.36], [0.0, -3.86, 11.59], [-0.91, -5.14, 13.81], [-0.0, -3.86, 16.02], [-0.9, -5.16, 18.23], [4.54, -9.0, 7.24], [-1.82, -2.57, 9.36], [-0.91, -1.29, 11.59], [3.63, -10.28, 13.81], [4.54, -8.99, 16.05], [3.63, -10.28, 18.21], [3.63, -6.42, 7.24], [2.73, -7.71, 9.36], [3.64, -6.43, 11.59], [2.73, -7.72, 13.81], [3.63, -6.42, 16.03], [2.72, -7.69, 18.24], [-0.91, -9.0, 7.24], [1.82, -5.14, 9.36], [2.73, -3.86, 11.59], [1.82, -5.14, 13.8], [-0.9, -9.0, 16.01], [1.79, -5.12, 18.16], [-1.82, -6.42, 7.24], [0.91, -2.57, 9.36], [-1.82, -6.43, 11.59], [0.91, -2.57, 13.81], [-1.81, -6.43, 16.03], [0.91, -2.56, 18.19], [2.73, -11.57, 7.24], [0.0, -0.0, 9.36], [-2.73, -3.86, 11.59], [5.45, -7.71, 13.81], [-2.73, -3.86, 16.05], [5.45, -7.71, 18.18], [0.8, -11.34, 31.21], [2.63, -8.78, 31.09], [0.36, -8.13, 29.32], [2.17, -5.56, 29.3], [0.81, -11.35, 27.51], [2.63, -8.78, 27.5], [0.35, -8.14, 25.77], [2.17, -5.56, 25.77], [4.32, -6.49, 23.62], [2.52, -9.09, 23.64], [-0.85, -9.06, 20.57], [0.91, -6.44, 20.54], [4.22, -6.82, 20.71], [2.35, -9.35, 20.66], [-0.1, -4.92, 31.21], [-1.91, -7.5, 31.09], [-0.55, -1.7, 29.32], [-2.37, -4.27, 29.3], [-0.1, -4.92, 27.51], [-1.92, -7.5, 27.5], [-0.56, -1.71, 25.77], [-2.38, -4.28, 25.77], [0.69, -6.45, 23.32], [2.44, -3.83, 23.32], [-0.68, -3.62, 23.4], [-2.53, -6.15, 23.38], [-2.34, -6.09, 20.6], [-0.47, -3.53, 20.59]], "largest_force_eV_per_A": 0.078}, "notes_on_the_results": {"warnings": ["The interface has rearranged, moving an atom of Hg in HgIn by 2.5 Å. The work includes that, and another search could end elsewhere."]}, "run_times": ["structure search with the learned potential PET-MAD and D3 (76 atoms): 108 s on 16 vCPUs (AMD EPYC).", "r²SCAN+rVV10 relaxation of a slab in our DFT code, 3 runs (28 to 76 atoms): 29 to 217 s each on 16 vCPUs (AMD EPYC, Intel Xeon).", "r²SCAN+rVV10 single point of a slab in our DFT code, 3 runs (28 to 76 atoms): 17 to 145 s each on 16 vCPUs (AMD EPYC)."]}